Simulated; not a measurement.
{"formula": "C24H16HgMn2N4S6Sb2", "space_group": "P-1", "property": "Mössbauer parameters", "of": {"nucleus": "121Sb"}, "method": {"name": "r²SCAN+rVV10", "program": "dft", "known_error": "In our tests its isomer shifts missed 16 measured ones by 0.5 mm/s on average, and its quadrupole couplings missed 83 measured ones of various elements, three of them Sb's, by 10% in the median."}, "notes": ["The parameters are for atoms at rest. Velocities are for the γ ray of 37.13 keV. The coupling is eQVzz, for the ground level's tabulated quadrupole moment Q of −543 mb (Stone, IAEA, INDC(NDS)-0833, 2021).", "The hyperfine field rests on the calculated magnetic order, leaves out its orbital and dipolar parts, and isn't given as a value. At Sb in Pd₂MnSb it was 15% too large (Phys. Rev. C 13, OSTI 7362589).", "The isomer shift is against InSb, from the density at the nucleus by a straight line that is fitted to the measured shifts of 16 sites. In our tests that line put InSb itself at +0.47 mm/s, and not at zero. How well it ranks similar crystals hasn't been tested.", "Spin–orbit coupling is left out, which can move the gradients at and beside Hg and Sb. In our tests it moved some heavy elements' by next to nothing, and Bi's in Bi₂Se₃ by over half.", "The gradients are those of the magnetic state, whose order, uneven filling of the orbitals or slight distortion can give a site a gradient or an asymmetry that the structure's symmetry forbids.", "The remaining notes are on the crystal's structure and ground state.", "Without a U, the gap in r²SCAN+rVV10 of a compound with moments on an open d shell can be several times too narrow.", "r²SCAN+rVV10 can choose the wrong magnetic order, or give one to a crystal that really has none."], "structure": {"cell": {"a": 7.669, "b": 8.43, "c": 11.457, "alpha": 106.92, "beta": 93.15, "gamma": 101.51}, "sites": [["N", "2i", 0.2168, 0.5874, 0.7908], ["N", "2i", 0.4292, 0.7514, 0.6628], ["H", "2i", -0.0201, 0.171, 0.4275], ["H", "2i", 0.0956, 0.7055, 0.1437], ["H", "2i", 0.1136, 0.8462, 0.3676], ["H", "2i", 0.1241, 0.5746, 0.9525], ["H", "2i", 0.1594, 0.3294, 0.3098], ["H", "2i", 0.3871, 0.5863, 0.3065], ["H", "2i", 0.382, 0.0445, 0.3442], ["H", "2i", 0.4026, 0.1386, 0.5742], ["Mn", "2i", 0.4307, 0.8238, 0.8702], ["Hg", "1a", 0, 0, 0], ["C", "2i", 0.0112, 0.6463, 0.1992], ["C", "2i", 0.0219, 0.7241, 0.3236], ["C", "2i", 0.0731, 0.2911, 0.4751], ["C", "2i", 0.0855, 0.3566, 0.6055], ["C", "2i", 0.1101, 0.5101, 0.8545], ["C", "2i", 0.1721, 0.3788, 0.4094], ["C", "2i", 0.2047, 0.5138, 0.6682], ["C", "2i", 0.2943, 0.5372, 0.47], ["C", "2i", 0.3135, 0.6034, 0.5995], ["C", "2i", 0.3983, 0.6336, 0.4062], ["C", "2i", 0.4738, 0.1615, 0.3997], ["C", "2i", 0.4863, 0.215, 0.5282], ["Sb", "2i", 0.3827, 0.2472, 0.8773], ["S", "2i", 0.1488, 0.9702, 0.822], ["S", "2i", 0.341, 0.3448, 0.0891], ["S", "2i", 0.3697, 0.8864, 0.0942]], "relaxed_in": "r²SCAN+rVV10", "starting_structure": "a measured one from the Crystallography Open Database"}, "values": {"sites": {"Sb": {"isomer_shift_mm_per_s": -3.34, "quadrupole_coupling_mm_per_s": 13.21, "Vzz_1e21_V_per_m2": -30.1, "asymmetry": 0.44, "Vzz_axis": "at 42° to its shortest bond (to S)", "contact_hyperfine_field_T": null}}}, "ground_state": {"method": "r²SCAN+rVV10", "program": "dft", "energy_above_hull_meV_per_atom": 160, "magnetic_order": "antiferromagnetic"}, "notes_on_the_results": {"notes": ["At Sb the calculation gives a contact hyperfine field of size 1.0 T.", "By Löwdin's projections, Sb's valence shell holds 1.77 s and 2.53 p electrons, of which the p orbital along the axis of Vzz holds 1.05 electrons, and the two across it 0.74 each on average. These counts move charge from anions to cations, so they compare only between sites with like neighbours, and to about 0.03 electron. In our tests such counts followed large changes of a gradient, but not always those of about 10%. In a few test crystals an s electron was worth about −19 mm/s of shift, and a p electron +1."]}, "run_times": {"this_property": ["r²SCAN+rVV10 single point with electric field gradients (110 atoms, 30 k-points, spin-polarised): 5.8 min on 16 vCPUs (AMD EPYC).", "r²SCAN+rVV10 single point (110 atoms, 30 k-points, spin-polarised): 9.5 min on 16 vCPUs (AMD EPYC).", "Together these used 4.1 vCPU-hours."]}}